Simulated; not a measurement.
{"formula": "YCo2Sb2", "space_group": "P4/nmm", "property": "Bader charges", "method": {"name": "r²SCAN, with Bader's analysis of the density", "program": "our DFT code", "known_error": "In our tests on over 100 crystals, our DFT code's and VASP's mean charges of an element differed by 0.01 e in the median, and by about 0.3 e at most, in perchlorates, where our DFT code's match a calculation with all the electrons."}, "notes": ["Sites are numbered by element in the order of the structure's list, and are given only where an element's atoms differ by 0.05 e or more.", "A Bader charge is not an oxidation state: in a salt it's usually smaller, and in an alloy it also counts how the atoms share the space.", "Our own script averages the atoms' charges, and gives any maximum of the density on a bond between two like atoms of a non-metal or metalloid to those atoms.", "Electrons between the atoms, as in an electride, count as an atom's unless the density has a maximum there.", "The values leave out spin–orbit coupling.", "The remaining notes are on the crystal's structure and ground state.", "r²SCAN puts the magnetic metals Cr, Fe and Co too low in energy beside many of their compounds, so one that has been made can seem unstable, most of all where that element is among its competing phases.", "r²SCAN can give a metal moments that are too large, or that the real one lacks, and can choose the wrong order."], "caution": "The crystal's structure or ground state is in some doubt; see the notes after the results.", "values": {"mean_charges_e": {"Y": 1.72, "Co": -0.47, "Sb": -0.39}, "charges_of_unlike_sites_e": {"Co1": -0.35, "Co2": -0.59, "Sb1": -0.2, "Sb2": -0.59}, "mean_basin_volumes_Å3": {"Y": 16.2, "Co": 15.3, "Sb": 23.5}}, "structure": {"origin_choice": 2, "cell": {"a": 4.36, "c": 9.865}, "sites": [["Y", "2c", 0.25, 0.25, 0.2393], ["Co", "2a", 0.75, 0.25, 0], ["Co", "2c", 0.25, 0.25, 0.62], ["Sb", "2b", 0.75, 0.25, 0.5], ["Sb", "2c", 0.25, 0.25, 0.8686]], "relaxed_in": "r²SCAN", "starting_structure": "a guess, made by putting other elements into a structure that a learned potential had relaxed, and scaling its cell"}, "ground_state": {"method": "r²SCAN", "program": "our DFT code", "energy_above_hull_meV_per_atom": 207, "magnetic_order": "ferromagnetic", "kind_of_order_is_decided_in_this_method": false}, "notes_on_the_results": {"notes": ["The remaining notes are on the crystal's structure and ground state.", "The magnetic order is undecided, since the lowest states are too close to rank with confidence."]}, "run_times": {"this_property": ["Our DFT code, r²SCAN single point with Bader charges (10 atoms, 512 k-points, spin-polarised): 47 s on 16 vCPUs (Intel Xeon)."]}}